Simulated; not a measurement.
{"material": "amorphous Ta₆₀Ti₄₀ oxide", "nominal_atomic_percent": {"O": 69.7, "Ta": 18.18, "Ti": 12.12}, "how_its_cells_were_made": "The learned potential PET-MAD-S 1.6 cooled 6 melts of about 99 atoms (starting temperature 3900 to 4400 K) at 86 to 96 K/ps, with its pressure corrected to DFT's, to 45% of their starting temperature, and then to 300 K in a few ps. VASP, in r²SCAN+rVV10 without spin, then relaxed each glass's atoms and volume at 0 K. Springs kept the hot anions from pairing. So fast a quench leaves more disorder than a real glass has, and the composition may really crystallise or unmix.", "cell": "Number 3 of 6. One cell's values scatter about the glass's.", "atoms_in_the_cell": {"O": 69, "Ta": 18, "Ti": 12}, "structure": {"method": "A learned potential's quench, last relaxed in r²SCAN+rVV10 by our DFT code.", "cubic_cell_side_angstrom": 10.656, "positions_angstrom": {"O": [[4.14, 2.64, 9.34], [1.06, 6.5, 7.94], [6.77, 8.96, 9.33], [5.7, 9.31, 7.01], [7.35, 2.15, 5.34], [5.96, 5.69, 1.97], [9.94, 10.19, 4.8], [7.68, 4.26, 6.95], [9.35, 7.53, 5.25], [0.18, 3.11, 1.83], [9.45, 8.88, 2.64], [6.37, 1.1, 8.12], [4.95, 1.03, 2.24], [2.61, 9.46, 1.68], [0.54, 1.52, 9.4], [6.3, 5.14, 4.61], [4.05, 5.49, 3.28], [0.54, 4.18, 4.48], [3.52, 7.89, 8.03], [4.23, 8.03, 0.23], [2.36, 1.8, 0.7], [9.46, 2.28, 6.96], [2.32, 6.21, 1.77], [2.98, 9.6, 5.92], [0.52, 3.79, 7.99], [7.05, 2.91, 2.49], [8.78, 1.61, 1.22], [5.18, 3.38, 7.07], [8.95, 3.09, 9.51], [10.61, 10.42, 0.45], [3.57, 5.19, 7.66], [2.18, 6.18, 5.21], [0.14, 6.27, 3.2], [4.53, 9.96, 3.78], [4.98, 2.95, 4.27], [0.56, 1.47, 5.47], [6.53, 9.8, 1.53], [4.81, 0.85, 5.83], [9.09, 5.93, 8.78], [8.65, 0.3, 9.0], [6.09, 6.15, 8.79], [0.26, 7.78, 1.05], [9.91, 5.47, 6.46], [2.42, 3.51, 3.19], [7.79, 0.2, 3.62], [2.57, 2.1, 7.08], [6.33, 1.51, 0.19], [4.14, 5.29, 10.39], [2.5, 1.11, 4.18], [3.83, 0.01, 8.32], [8.08, 7.83, 7.39], [6.52, 3.58, 9.33], [4.25, 10.57, 0.1], [9.94, 8.47, 8.83], [7.9, 7.12, 3.19], [1.27, 9.09, 3.84], [0.69, 0.75, 2.46], [8.2, 7.33, 0.3], [4.54, 3.38, 1.4], [0.48, 0.05, 7.41], [8.07, 10.28, 6.18], [8.62, 4.47, 3.91], [0.69, 8.44, 6.41], [4.81, 7.82, 2.54], [9.08, 5.06, 1.44], [4.63, 7.29, 5.24], [9.59, 2.22, 3.79], [6.56, 8.56, 4.58], [1.69, 9.41, 9.54]], "Ta": [[1.99, 5.37, 3.56], [8.45, 8.95, 4.29], [1.22, 10.02, 5.51], [4.97, 4.57, 8.84], [7.54, 7.27, 9.14], [0.98, 2.32, 3.66], [10.05, 7.29, 7.2], [9.02, 1.24, 5.38], [4.63, 9.65, 1.8], [5.93, 6.81, 3.83], [3.45, 9.16, 9.4], [9.29, 4.17, 8.03], [10.44, 10.23, 9.16], [4.12, 6.34, 1.3], [0.8, 9.38, 2.02], [4.32, 1.61, 7.51], [7.18, 0.94, 1.95], [9.32, 6.96, 1.73]], "Ti": [[4.27, 1.22, 4.11], [0.56, 1.65, 0.7], [7.14, 10.04, 7.79], [7.41, 1.97, 9.49], [6.49, 3.65, 5.76], [0.78, 2.06, 7.55], [4.16, 1.85, 0.39], [9.81, 5.52, 4.61], [5.44, 3.98, 2.78], [8.93, 3.46, 2.31], [2.59, 6.57, 7.06], [4.74, 9.08, 5.52]]}}, "density": {"method": "The volume that VASP's r²SCAN+rVV10 gave after the learned potential's quench.", "known_error": "It was 4% from the measured density (root mean square) in 45 oxide glasses and dense films.", "g_per_cm3": 6.77}, "thermal_conductivity": {"method": "Calculated by the harmonic theory of Allen and Feldman, in r²SCAN+rVV10 without spin, by our plane-wave PAW DFT code. That relaxed the cell's atoms again at its volume, to 0.003 eV/Å, and found its force constants by perturbation theory, at 500 eV and Γ. They were interpolated to 4×4×4 wavevectors, with the long-ranged forces of the Born charges. A mode's diffusivity sums its couplings to the others by the heat flux, and we gave that sum's delta function a Gaussian's standard deviation of 1.2 meV, which is four spacings of the lower half of the modes. The modes have Bose–Einstein statistics, and the structure is frozen at every temperature. Anharmonicity, the long free paths of sound waves, any electrons' heat and a film's interfaces are left out.", "known_error": "It usually reads low, and it failed its check on films. For about 55 bulk oxide glasses at room temperature, it gave a median 0.8 of the measured value, and 0.65 to 1.1 for eight in ten. About a quarter of those were measured as diffusivities, which we multiplied by our own heat capacities. For 19 oxide and nitride films the median was 0.8 too, but that range was 0.5 to 1.6, and it predicted the changes between one laboratory's films no better than assuming none. In–Zn and In–Ga–Zn oxides read 0.45 to 0.75, and no oxide of Hf or Zr could be checked. Other temperatures are nearly unchecked, and the cold values can be much lower still, as Si₃N₄'s was at 100 K.", "cautions": ["Some of these results are doubtful; see the notes after them."], "at_300_k_w_per_m_k": 0.866, "along_x_y_and_z_at_300_k_w_per_m_k": [0.906, 0.883, 0.809], "by_temperature_w_per_m_k": {"100 K": 0.409, "150 K": 0.577, "200 K": 0.703, "250 K": 0.797, "300 K": 0.866, "400 K": 0.957, "500 K": 1.01, "600 K": 1.04}, "notes_on_the_results": {"cautions": ["In this cell, some interpolated modes away from Γ are imaginary, and are left out."]}}, "dielectric_response": {"method": "Perturbation theory in r²SCAN+rVV10 by our DFT code, on a shifted 2×2×2 mesh, with the ions' part from the harmonic modes at Γ. One soft mode can dominate that part in a cell.", "known_error": "These weren't themselves checked against measurements. In 356 oxide cells both constants were a median 2% above those of a method in VASP, whose static constant erred by about 25% against measured oxides. That one was 1.6 to 1.8 times too high for five of nine films with much La or Zr, and only 0.4 to 0.6 of the four highest measured constants, those of Nb₂O₅, SrTa₂O₆, LaLuO₃ and a bismuth borate.", "electronic_dielectric_constant": 5.04, "static_dielectric_constant": 25.8, "mean_born_charges_e": {"O": -2.63, "Ta": 6.56, "Ti": 5.26}}, "run_times": ["r²SCAN+rVV10 relaxation, perturbation theory with a field and Allen–Feldman sums in our DFT code (99 atoms): 585 s on 16 vCPUs (AMD EPYC)."]}